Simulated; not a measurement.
{"formula": "CaInSn2Te4", "space_group": "P2/m", "property": "relaxed structure and formation energy", "method": {"name": "r²SCAN+rVV10", "program": "our DFT code"}, "notes": ["A learned potential took the relaxation's first steps, and DFT finished it. No distortion of lower symmetry was looked for, except any that an order of spins or orbitals brings, so the crystal may be unstable against one.", "The values with spin–orbit coupling rest on a further run, with no atom moved. All the others leave it out. In our tests on six compounds, our DFT code and VASP differed by 0.01 eV per atom on average in the coupling's effect on the formation energy.", "The hull is built from a list of measured and predicted phases of these elements, in the same method. Most of those were relaxed by a learned potential and then loosely by DFT, which in a few left the potential's cell as it was.", "The states at the Fermi level are averaged over about 0.1 eV.", "A label such as Sn1 counts that element's sites, in the structure's order.", "The formation energy is relative to fcc Ca, fcc In, grey Sn and trigonal Te.", "Our list of phases has no other structure of this formula, so none was compared."], "structure": {"cell": {"a": 7.76, "b": 4.428, "c": 7.818, "beta": 109.56}, "sites": [["Ca", "1a", 0, 0, 0], ["In", "1f", 0, 0.5, 0.5], ["Sn", "1e", 0.5, 0.5, 0], ["Sn", "1g", 0.5, 0, 0.5], ["Te", "2m", 0.2473, 0, 0.7476], ["Te", "2n", 0.2488, 0.5, 0.2489]], "relaxed_in": "r²SCAN+rVV10", "before_relaxation": {"source": "a calculated one from the Alexandria database", "space_group": "P2/m", "cell": {"a": 7.837, "b": 4.486, "c": 7.894, "beta": 109.64}, "sites": [["Ca", "1a", 0, 0, 0], ["In", "1f", 0, 0.5, 0.5], ["Sn", "1e", 0.5, 0.5, 0], ["Sn", "1g", 0.5, 0, 0.5], ["Te", "2m", 0.2486, 0, 0.749], ["Te", "2n", 0.2492, 0.5, 0.2477]]}}, "values": {"formation_energy_eV_per_atom": -0.669, "energy_above_hull_meV_per_atom": 64, "cohesive_energy_eV_per_atom": 3.39, "band_gap_eV": 0.0, "states_at_fermi_level_per_eV_per_atom": 0.31, "unenhanced_sommerfeld_coefficient_mJ_per_K2_per_mol_of_atoms": 0.73, "density_g_per_cm3": 5.92, "volume_Å3_per_atom": 31.64, "magnetic_order": "none", "formation_energy_with_spin_orbit_eV_per_atom": -0.658, "band_gap_with_spin_orbit_eV": 0.0, "states_at_fermi_level_with_spin_orbit_per_eV_per_atom": 0.32, "dimensions_of_bonding": 3, "is_polar": false, "nearest_neighbours_Å": {"In–Te": 3.14, "Ca–Te": 3.15, "Sn–Te": 3.16}, "neighbours": {"Ca": "6 Te (4 at 3.15 and 2 at 3.18 Å) [CaTe₆ octahedron]", "In": "6 Te (4 at 3.14 and 2 at 3.18 Å) [InTe₆ octahedron]", "Sn1": "6 Te (4 at 3.17 and 2 at 3.18 Å) [SnTe₆ octahedron]", "Sn2": "6 Te (4 at 3.16 and 2 at 3.18 Å) [SnTe₆ octahedron]", "Te1": "2 In at 3.14 Å, 3 Sn (2 at 3.17 and 1 at 3.18 Å) and 1 Ca at 3.18 Å", "Te2": "2 Ca at 3.15 Å, 3 Sn (2 at 3.16 and 1 at 3.18 Å) and 1 In at 3.18 Å"}, "lowest_mixture_of_other_formulas": [{"formula": "SnTe", "space_group": "Fm-3m", "share_of_atoms": 0.5, "formation_energy_eV_per_atom": -0.283, "structure_is_from": "the Materials Project"}, {"formula": "CaTe", "space_group": "Fm-3m", "share_of_atoms": 0.25, "formation_energy_eV_per_atom": -1.927, "structure_is_from": "the Materials Project"}, {"formula": "InTe", "space_group": "R3m", "share_of_atoms": 0.25, "formation_energy_eV_per_atom": -0.439, "structure_is_by_analogy": true}], "energy_above_that_mixture_meV_per_atom": 64}, "notes_on_the_results": {"notes": ["Through its 6 Te, Ca shares edges with 2 Ca, 4 In and 6 Sn, and corners with 6 Sn. Through its 6 Te, In shares edges with 4 Ca, 2 In and 6 Sn, and corners with 6 Sn. Through its 6 Te, Sn1 shares edges with 4 Ca, 2 In and 6 Sn, and corners with 6 In. Through its 6 Te, Sn2 shares edges with 2 Ca, 4 In and 6 Sn, and corners with 6 Ca.", "No lower state came from starting with parallel or opposed spins."], "on_the_method": {"known_error": "On compounds with a large volume per atom in our tests, it missed measured formation enthalpies by 0.06 eV per atom and volumes by 1.7% on average. Its competing phases and elements may have used any of our builds. Put on one zero, their energies agreed within 0.13 meV per atom in nine of ten, but about one magnetic run in fifty ended in another state."}}, "run_times": {"relaxation_and_ground_state": ["The learned potential PET-MAD, first guess at the structure, which DFT may not use (8 atoms): 16 s on 4 vCPUs (AMD EPYC).", "Our DFT code, r²SCAN+rVV10 single point, 5 runs (8 atoms): from 14 s (120 k-points, light settings) to 19 s (36 k-points, spin-polarised) on 4 vCPUs (Intel Xeon), summing to 83 s.", "Our DFT code, r²SCAN+rVV10 single point, 7 runs: from 8 s (8 atoms, 120 k-points, spin-polarised, light settings) to 28 s (16 atoms, 70 k-points, spin-polarised, light settings) on 16 vCPUs (Intel Xeon), summing to 1.8 min.", "Our DFT code, r²SCAN+rVV10 relaxation, 2 runs (8 atoms): 14 s (144 k-points, 5 steps) and 26 s (336 k-points, 4 steps) on 16 vCPUs (Intel Xeon).", "Our DFT code, r²SCAN+rVV10 single point with band energies (8 atoms, 168 k-points, bands at 265 k-points): 13 s on 16 vCPUs (Intel Xeon).", "Our DFT code, r²SCAN+rVV10 single point with density of states (8 atoms, 80 k-points, 640-point k-mesh for the density of states): 7 s on 16 vCPUs (AMD EPYC).", "Our DFT code, r²SCAN+rVV10+SOC single point with density of states (8 atoms, 80 k-points, 640-point k-mesh for the density of states): 55 s on 16 vCPUs (Intel Xeon).", "Together these used 66 vCPU-minutes."]}}